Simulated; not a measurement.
{"conductor": "CuAl2 (θ phase)", "boundary": "(112)[1-10] symmetric tilt boundary", "disorientation_deg": 59, "guest": "S in place of Cu", "series": ["The resistance that guests add to the (112)[1-10] symmetric tilt boundary of CuAl2 (θ phase)", "The resistance that S adds to conductors' grain boundaries"], "method": "Landauer transmission at zero bias between two semi-infinite perfect crystals, from plane-wave PAW DFT in our DFT code, in r²SCAN, PBEsol and LAK (the meta-GGA of Lebeda, Aschebrock and Kümmel), all on one structure. The junction's potential comes from a slab of 275 atoms, with about 15 Å or more of each crystal, k-points that span 38 Å or more, a Gaussian smearing of 0.1 eV and no search for lower electronic states. Each crystal's potential comes from a bulk run of its own. The plane waves fade out smoothly around 450 eV in r²SCAN, 360 eV in PBEsol and 570 eV in LAK. The conductance per area, G, is averaged over the electrons' energies at 300 K, with the atoms at rest, and is summed over 411 inequivalent k-points in r²SCAN, which the program refined. With G₁ and G₂ the perfect crystals' ballistic conductances, the specific resistance is 1/G − (1/G₁ + 1/G₂)/2, a formula that takes the arriving electrons' directions to be randomised. 1 fΩ m² is 10⁻¹⁵ Ω m². Those sizes and methods are of the cell with 1.21 guests per nm². The clean boundary has the same cutoffs, in its own repeat.", "structure_found_by": "The clean boundary is flat, ordered and at 0 K. 14,672 trials on interatomic potentials, ranked by the learned potential PET-MAD, proposed its forms, at the crystal's own composition. r²SCAN relaxed the best in a periodic bicrystal, whose boundaries are about 12 Å apart, and this is the lowest that ended soundly, or the simplest that ties with it. It was then set between two perfect crystals at r²SCAN's lattice, which were held at the offset of that bicrystal's grains, and r²SCAN relaxed the 18 Å between them again, in a slab with about 7 Å or more of each. At 1.21 guests per nm², a learned potential proposed the guest's sites, r²SCAN relaxed 8 of them, and the lowest sound one was taken. Every cell was relaxed as a bicrystal with guests at one of its two boundaries, whose grains could part and slide, and then between perfect crystals as the clean one was. The guests are an ordered array, and not a random one. The dilute guest had no moment over 0.1 μB, so no cell has spin.", "tests": "On 15 ordered grain boundaries in 11 conductors, 25 Å of each crystal in the slab changed the resistance by at most 0.5%. Relaxing a region about 10 Å thicker around each of those boundaries changed its resistance by at most 2%. As a second code, SIESTA with TBtrans repeated 200 of our smaller ordered boundaries in PBEsol, on the same structures and by the same formula. Of those, 95 had a guest, and 183 were drawn at random. It gave no result on 2 more. Our DFT code's whole resistance differed from SIESTA's by a median 1.3%, and by at most 20%. In seven null tests, in which the guest was the host's own atom in a shaken supercell, the resistance came within 1.5% of the clean boundary's, and our margin for a real change is twice that. Without the refined run, what the guests add in the main method moved by a median 0.2% of the clean boundary's resistance, and by at most 3%, in 51 cells of 19 cases. A null test at copper's coherent twin was then 3.6% off, so without that run the margin is 7% at a boundary that reflects under a tenth.", "lab_check": "We found no usable measurement of what a known amount of an impurity adds to a boundary's resistance. On elemental metals' clean boundaries this method missed its lab check, as in earlier studies, since real polycrystals resisted up to several times as much.", "doubts": ["Some of these results are doubtful; see the notes after them."], "the_dilute_site": {"about": "In r²SCAN, PBEsol and RPBE, on r²SCAN's structures, scaled to each method's lattice, at a fixed length and at 0 K. A negative energy favours the boundary over the guest's lowest such site in the bulk. In 20 tests, twice the area moved such an energy by about 0.04 eV on average (3 to 6% of the mean size), and by 0.2 eV at most. The lab check above isn't of these energies.", "sort": "in place of Cu", "distance_from_the_boundary's_plane_A": 0.33}, "by_coverage": [{"guests_per_nm2": 1.21, "guests'_spacing_along_their_rows_and_between_those_A": [9.8, 8.5], "doubts": ["Some of these results are doubtful; see the notes after them."], "results": {"r²SCAN": {"specific_resistance_fOhm_m2": 0.812, "conductance_per_fOhm_m2": 0.5501, "perfect_crystal's_ballistic_conductance_per_fOhm_m2": 0.994, "percent_of_channels_reflected": 44.7, "program's_estimate_of_the_k_sum's_error_in_the_conductance_percent": 0.9}, "PBEsol": {"specific_resistance_fOhm_m2": 0.721, "conductance_per_fOhm_m2": 0.5904, "perfect_crystal's_ballistic_conductance_per_fOhm_m2": 1.03, "percent_of_channels_reflected": 42.6, "program's_estimate_of_the_k_sum's_error_in_the_conductance_percent": 0.9}, "LAK": {"specific_resistance_fOhm_m2": 0.843, "conductance_per_fOhm_m2": 0.5349, "perfect_crystal's_ballistic_conductance_per_fOhm_m2": 0.974, "percent_of_channels_reflected": 45.1, "program's_estimate_of_the_k_sum's_error_in_the_conductance_percent": 0.9}}, "clean_boundary's_specific_resistance_fOhm_m2": {"r²SCAN": 0.588, "PBEsol": 0.516, "LAK": 0.612}, "added_resistance_fOhm_m2": {"r²SCAN": 0.224, "PBEsol": 0.205, "LAK": 0.231}, "added_as_percent_of_the_clean": {"r²SCAN": 38, "PBEsol": 40, "LAK": 38}, "agreement": "All 3 methods with a value have it raise the resistance, by 38% to 40%.", "in_r²SCAN": {"guest's_neighbours_within_1.25_times_its_shortest_bonds_A": {"Al": [2.27, 2.28, 2.34, 2.51]}, "widening_over_the_clean_boundary_A": 0.06, "grains'_slide_from_the_start_A": 0.01, "largest_change_in_a_distance_under_3.5_A_from_the_start_A": 0.04, "guest's_Bader_charge_e": "left out, as the program doubted its basins"}, "notes_on_the_results": {"doubts": ["In r²SCAN and PBEsol and LAK this cell or the clean one lacks the second, refined self-consistent run, so their difference is less sure."]}}], "the_boundary": {"about": "In r²SCAN, for the clean boundary in the periodic bicrystal. A bond joins unlike atoms within 3.2 Å. An atom is disturbed if its neighbours lie, as a root mean square, over a tenth of the shortest bond from their places in either grain. So small an energy is sensitive to the k-points. ", "lattice_constants_A": [6.001, 6.001, 4.8], "energy_J_m2": 0.232, "excess_volume_A3_per_A2": 0.06, "repeat's_area_A2": 82.8, "the_boundary's_plane_is": "no mirror or glide plane", "disturbed_atoms_per_nm2": 41.1, "net_bonds_missing_per_nm2": -7.3, "shortest_distances_A": {"bicrystal": {"Al–Al": 2.61, "Al–Cu": 2.39, "Cu–Cu": 2.39}, "bulk": {"Al–Al": 2.7, "Al–Cu": 2.56, "Cu–Cu": 2.4}}}, "structure_at_1.21_guests_per_nm2": {"guest's_place_among_the_atoms_between_counted_from_0": 52, "repeat_in_the_plane_A": [[8.4873, 4.8752, 0.0], [0.0, 9.7504, 0.0]], "lower_crystal": {"fills_the_heights_below_A": 3.46, "vectors_A": [[0.0, 4.8752, 0.0], [-8.4873, 0.0, 0.0], [4.2436, -1.1814, 2.089]], "atoms_A": [["Cu", 3.233, 4.835, 5.881], ["Cu", 3.233, 3.654, 7.97], ["Al", 1.111, 8.449, 6.547], ["Al", 5.354, 4.915, 7.305], ["Al", 4.003, 7.273, 5.881], ["Al", 2.462, 6.091, 7.97]]}, "atoms_between_A": [["Cu", 3.233, 10.896, 3.782], ["Al", 2.465, 3.58, 3.783], ["Cu", 3.23, 6.018, 3.789], ["Al", 2.462, 8.459, 3.773], ["Cu", 7.477, 10.899, 3.783], ["Al", 8.241, 13.338, 3.78], ["Cu", 7.476, 6.024, 3.781], ["Al", 8.251, 8.462, 3.775], ["Al", 5.349, 4.766, 4.456], ["Al", 5.363, 9.643, 4.45], ["Al", 1.119, 6.103, 5.206], ["Al", 1.111, 1.235, 5.209], ["Cu", 7.491, 9.728, 5.871], ["Al", 6.7, 12.168, 5.873], ["Cu", 7.462, 4.858, 5.87], ["Al", 6.713, 7.293, 5.867], ["Cu", 3.232, 4.833, 5.891], ["Al", 4.006, 7.284, 5.85], ["Cu", 3.244, 9.73, 5.87], ["Al", 3.994, 2.405, 5.875], ["Al", 1.1, 8.468, 6.444], ["Al", 1.123, 3.576, 6.516], ["Al", 5.374, 9.814, 7.285], ["Al", 5.346, 4.94, 7.307], ["Al", 8.289, 11.039, 7.909], ["Cu", 3.246, 8.515, 7.928], ["Cu", 7.506, 8.516, 7.946], ["Al", 2.474, 6.117, 7.952], ["Al", 2.462, 10.968, 7.958], ["Al", 8.241, 6.119, 7.97], ["Cu", 7.448, 13.435, 7.97], ["Cu", 3.247, 3.634, 7.999], ["Al", 5.36, 7.285, 8.568], ["Al", 5.374, 12.14, 8.629], ["Al", 1.12, 8.706, 9.172], ["Al", 1.131, 3.636, 9.304], ["Al", 6.809, 9.856, 9.867], ["Al", 4.022, 9.679, 10.016], ["Al", 3.914, 4.904, 10.032], ["Al", 6.672, 4.945, 10.041], ["Cu", 3.274, 2.313, 10.09], ["Cu", 3.161, 7.372, 10.11], ["Cu", 7.483, 12.282, 10.186], ["Cu", 7.435, 7.353, 10.188], ["Al", 1.08, 6.081, 10.467], ["Al", 1.13, 1.316, 10.786], ["Al", 5.275, 6.931, 11.303], ["Al", 5.357, 11.635, 11.38], ["Al", 0.602, 8.642, 11.724], ["Al", 0.104, 3.869, 11.862], ["Cu", 6.13, 9.233, 12.116], ["Cu", 6.749, 13.551, 12.293], ["S", 3.233, 4.818, 12.447], ["Al", 3.178, 8.12, 12.493], ["Al", 3.046, 2.486, 12.541], ["Al", 7.469, 6.189, 12.84], ["Al", 7.612, 11.168, 12.915], ["Cu", 5.304, 7.473, 13.724], ["Al", 5.089, 5.02, 13.734], ["Cu", 0.932, 2.515, 13.77], ["Cu", 5.315, 12.222, 13.798], ["Cu", 1.084, 7.511, 13.83], ["Al", 1.49, 5.089, 13.888], ["Al", 1.812, 9.973, 13.954], ["Al", 4.518, 9.932, 13.956], ["Al", 7.345, 8.752, 14.497], ["Al", 7.43, 13.555, 14.663], ["Al", 3.183, 7.38, 15.241], ["Al", 3.13, 2.48, 15.31], ["Cu", 1.001, 3.76, 15.908], ["Cu", 5.223, 3.772, 15.911], ["Al", 0.206, 1.338, 15.951], ["Cu", 1.03, 8.641, 15.973], ["Cu", 5.282, 8.62, 15.948], ["Al", 6.016, 6.227, 15.959], ["Al", 6.021, 11.092, 15.97], ["Al", 0.203, 6.248, 15.991], ["Al", 3.12, 5.064, 16.572], ["Al", 3.144, 9.897, 16.616], ["Al", 7.378, 8.551, 17.383], ["Al", 7.361, 13.433, 17.429], ["Cu", 1.003, 4.942, 18.019], ["Al", 1.769, 2.51, 18.024], ["Cu", 1.008, 9.823, 18.041], ["Al", 1.791, 7.376, 18.037], ["Al", 4.486, 7.375, 18.019], ["Al", 4.472, 12.255, 18.023], ["Cu", 5.244, 4.936, 18.028], ["Cu", 5.249, 9.816, 18.038], ["Al", 7.368, 6.204, 18.701], ["Al", 7.371, 11.07, 18.698], ["Al", 3.128, 9.737, 19.46], ["Al", 3.12, 4.86, 19.43], ["Cu", 5.248, 10.989, 20.119], ["Al", 6.026, 8.548, 20.122], ["Cu", 5.242, 6.114, 20.114], ["Al", 6.016, 3.676, 20.123], ["Cu", 1.006, 1.24, 20.121], ["Al", 0.233, 8.551, 20.129], ["Cu", 1.004, 6.113, 20.118], ["Al", 0.238, 3.678, 20.119], ["Al", 3.123, 7.359, 20.807], ["Al", 3.126, 2.492, 20.803]], "upper_crystal": {"fills_the_heights_above_A": 21.159, "vectors_A": [[0.0, -4.8752, 0.0], [8.4873, 0.0, 0.0], [-4.2436, 1.1814, 2.089]], "atoms_A": [["Cu", 5.247, 9.801, 18.026], ["Cu", 5.247, 10.982, 20.115], ["Al", 7.369, 6.187, 18.691], ["Al", 3.125, 9.721, 19.449], ["Al", 4.477, 7.363, 18.026], ["Al", 6.018, 8.545, 20.115]]}}, "notes_on_the_results": {"doubts": ["Its disturbed atoms lie in separate layers, or spread over more than 9 Å, so it may include a fault beside the named boundary, and its values are those of the whole.", "Few or none of the search's random starts led straight to this form, so a lower one may well exist."]}, "run_times": ["r²SCAN relaxation between two leads, in our DFT code (179 atoms): 13 s on one H200.", "r²SCAN relaxation of a bicrystal and its third vector, in our DFT code, 2 runs (138 atoms): 86 to 135 s each on 32 vCPUs (Intel Xeon).", "r²SCAN relaxation between two leads, in our DFT code (179 atoms): 110 s on 32 vCPUs (AMD EPYC).", "r²SCAN transmission in our DFT code, 2 runs (275 atoms): 6,170 to 11,443 s each on 32 vCPUs (AMD EPYC, Intel Xeon).", "PBEsol transmission in our DFT code (275 atoms): 6,761 s on 32 vCPUs (Intel Xeon).", "LAK transmission in our DFT code (275 atoms): 31,846 s on 32 vCPUs (Intel Xeon).", "PBEsol transmission in our DFT code (275 atoms): 301 s on one H100.", "LAK transmission in our DFT code (275 atoms): 427 s on one H100."]}